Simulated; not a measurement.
{"formula": "RaFe2(P2O7)2", "space_group": "P-1", "property": "band gap", "method": {"name": "HSE06, without phonons or spin–orbit coupling, but for the values that name the coupling", "program": "dft", "known_error": "In our tests on 44 magnetic insulators of 3d metals, HSE06 missed the measured gap, mostly an edge of absorption, by 0.7 eV on average, and was usually too wide."}, "notes": ["Whether the gap is direct is judged in the zone of the magnetic cell, which is twice as large as the crystal's primitive cell and folds its bands.", "Excitations within a partly filled d shell can absorb light far below this gap.", "That is with the moments along c, and is only an estimate, since a magnet's band edges may be other states in the two methods.", "The remaining notes are on the crystal's structure and ground state.", "Nearly all the compounds of Ra from which the hull is built are copies of like elements' compounds, so a missing competing phase is likelier than usual.", "r²SCAN+U can choose the wrong magnetic order, or give one to a crystal that really has none."], "structure": {"cell": {"a": 6.221, "b": 6.297, "c": 7.961, "alpha": 96.61, "beta": 100.83, "gamma": 105.55}, "sites": [["Ra", "1a", 0, 0, 0], ["Fe", "2i", 0.376, 0.6909, 0.2307], ["P", "2i", 0.1852, 0.4687, 0.8088], ["P", "2i", 0.4842, 0.2453, 0.3355], ["O", "2i", 0.0616, 0.6717, 0.2637], ["O", "2i", 0.219, 0.6408, 0.9698], ["O", "2i", 0.2599, 0.6073, 0.6618], ["O", "2i", 0.3196, 0.3619, 0.2447], ["O", "2i", 0.3317, 0.3111, 0.8397], ["O", "2i", 0.4352, 0.0185, 0.2215], ["O", "2i", 0.4748, 0.2343, 0.5211]], "relaxed_in": "r²SCAN+U (U = 2.5 eV on Fe)", "starting_structure": "a guess, made by putting other elements into another crystal's structure, with its cell estimated from like compounds, by learned potentials and a fit to DFT's volumes"}, "values": {"band_gap_eV": 4.12, "gap_type": "indirect, but nearly direct", "least_direct_gap_eV": 4.13, "band_gap_with_spin_orbit_eV": 4.11, "sizes_of_the_largest_moments_within_atomic_spheres_μB": {"Fe": 4.1}}, "ground_state": {"method": "r²SCAN+U", "program": "dft", "energy_above_hull_meV_per_atom": 0, "band_gap_eV": 2.97, "band_gap_with_spin_orbit_eV": 2.96, "magnetic_order": "antiferromagnetic"}, "notes_on_the_results": {"notes": ["The gap with spin–orbit coupling is HSE06's, less the 0.01 eV that the coupling takes from the gap in r²SCAN+U on this structure."]}, "run_times": {"this_property": ["HSE06 single point with band energies (42 atoms, 8 k-points, bands at 2 k-points, spin-polarised): 56 s on 32 vCPUs (Intel Xeon)."]}}